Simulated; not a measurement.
{"formula": "Rb3Tl2Br9", "space_group": "P-3m1", "property": "refractive index and optical absorption", "method": {"name": "r²SCAN+rVV10 by independent particles, moved to HSE06's gap, without excitons, local fields, phonons or spin–orbit coupling", "program": "dft", "known_error": "In our tests on 54 crystals with direct gaps over 1.2 eV, it missed the refractive index measured below the gap by 3% on average, while Abbe numbers were about a quarter too high, and absorption near the edge was often only half the measured."}, "notes": ["The onsets share the error of HSE06's gap. In our tests on ten halides of Tl or Pb, HSE06 without spin–orbit coupling missed the measured gap by 0.3 eV on average, either way."], "caution": "Some of these results are doubtful; see the notes after them.", "structure": {"cell": {"a": 7.659, "c": 9.383}, "sites": [["Rb", "1a", 0, 0, 0], ["Rb", "2d", "1/3", "2/3", 0.3368], ["Tl", "2d", "1/3", "2/3", 0.8042], ["Br", "3e", 0.5, 0, 0], ["Br", "6i", 0.1602, 0.8398, 0.6658]], "relaxed_in": "r²SCAN+rVV10", "starting_structure": "a calculated one from the Alexandria database"}, "values": {"refractive_index_at_long_wavelengths": 2.16, "electronic_permittivity": 4.65, "refractive_index_at_589_nm": 2.13, "refractive_index_at_589_nm_by_polarisation": {"across c": 2.15, "along c": 2.1}, "birefringence_at_long_wavelengths": 0.023, "birefringence_at_589_nm": 0.047, "abbe_number": null, "onset_of_direct_absorption_at_1_per_μm_eV": 1.15, "onset_above_band_gap_eV": 0.31, "onset_of_direct_absorption_at_10_per_μm_eV": 2.68, "direct_absorption_at_589_nm_per_μm": 9.0, "efficiency_of_an_ideal_solar_cell_0.5_μm_thick_by_direct_absorption_percent": 22.1}, "ground_state": {"method": "r²SCAN+rVV10", "program": "dft", "energy_above_hull_meV_per_atom": 16, "magnetic_order": "none"}, "notes_on_the_results": {"notes": ["Every transition is moved up by 0.48 eV, which makes the least direct gap 0.86 eV, as in HSE06. That is also its band gap, to within 0.02 eV.", "The transition across r²SCAN+rVV10's least direct gap, at Γ, is weak: its Kane energy 2|p|²/m is 0.10 eV, as a mean over polarisations (0.14 across c and 0.00 along c). That is summed over the 2 transitions within about 0.03 eV of the lowest. The first transition at that point whose mean Kane energy is 1 eV or more lies 0.29 eV higher.", "The polarisations' onsets lie close together: their spread, from where one reaches 1 per μm to where all do, is 0.03 eV.", "Up to 8 eV, the mean ε₂, smoothed by 0.1 eV, has peaks of 1.7 at 2.1 eV, 2.6 at 3.5 eV, 2.9 at 5.0 eV and 3.7 at 7.2 eV.", "Light of 589 nm lies above the direct gap, so the index there is the real part of a complex one, which we haven't tested and which can change fast with the wavelength. The mean index doesn't rise from 656 nm to 486, where it is 2.19 and 2.07, so it has no Abbe number.", "Sunlight (AM1.5G) offers 52.5 mA/cm² above the band gap of 0.84 eV, of which a film 500 nm thick on a mirror, with no reflection at its front, absorbs 43.8. With only the radiative loss of a perfect absorber with that gap, a film's efficiency would be 22.1%. That is as uncertain as the absorption near the edge.", "The shift exceeds the gap that it corrects, so the strength of the absorption near the edge is uncertain. If p, d or f levels of Tl form a band edge, spin–orbit coupling mixes them, which can brighten a weak or forbidden transition, though not one that parity forbids.", "Spin–orbit coupling, which is left out, narrows the least direct gap by 0.12 eV, and may move the onsets by as much.", "The remaining notes are on the crystal's structure and ground state.", "The crystal lies 16 meV per atom above another structure of this formula, one built by analogy with a form of Rb₃Bi₂Br₉, in space group P2_1/c.", "In r²SCAN+rVV10, a gap as narrow as this crystal's is often half the real one, or less."]}, "run_times": {"this_property": ["HSE06 single point with band energies, 2 runs (14 atoms, 36 k-points, bands at 3 k-points): 50 to 53 s each on 16 vCPUs (Intel Xeon).", "r²SCAN+rVV10 single point with independent-particle optics (14 atoms, 100 k-points, 140 bands, k·p interpolation between the k-points): 1.8 min on 4 vCPUs (Intel Xeon).", "r²SCAN+rVV10 single point with independent-particle optics (14 atoms, 100 k-points, 1 k-point for the optics, 19 empty bands): 44 s on 4 vCPUs (Intel Xeon).", "Together these used 38 vCPU-minutes."]}}